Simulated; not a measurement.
{"formula": "FrVOCl4", "space_group": "C2", "property": "effective masses", "method": {"name": "r²SCAN+U+rVV10 without spin–orbit coupling or phonons, as the bare bands' conductivity masses, averaged over each edge's carriers at 300 K", "program": "The DFT code and BoltzTraP2 26.3.1"}, "notes": ["A carrier's mass is the harmonic mean over directions.", "The distance to the next band is the least at one k-point, among the states within 0.1 eV of the edge.", "Coordinates of k are in the reciprocal axes of the conventional cell.", "The remaining notes are on the crystal's structure and ground state.", "Nearly all the compounds of Fr from which the hull is built are copies of like elements' compounds, so a missing competing phase is likelier than usual.", "In our tests on five chlorides and bromides, the gap in r²SCAN with a U was up to 1.5 eV too narrow."], "caution": "Some of these results are doubtful; see the notes after them.", "values": {"electron_mass_mₑ": 6.0, "electron_masses_by_direction_mₑ": {"at 3° from c": 2.6, "along b": 12, "at 3° from the normal to the bc plane": 38}, "electron_density_of_states_mass_mₑ": 6.7, "effective_density_of_conduction_states_at_300_K_per_cm3": 4.3e+20, "conduction_bottom_at": "zone-boundary point k = (1, 0, 0)", "distance_to_the_next_conduction_band_eV": 1.27, "hole_mass_mₑ": 3.5, "hole_masses_by_direction_mₑ": {"at 4° from c": 1.6, "at 4° from the normal to the bc plane": 5.3, "along b": 22}, "hole_density_of_states_mass_mₑ": 7.5, "effective_density_of_valence_states_at_300_K_per_cm3": 5.1e+20, "valence_top_at": "near k = (0.73, 0, 0.01)", "distance_to_the_next_valence_band_eV": 0.39}, "structure": {"cell": {"a": 11.011, "b": 5.281, "c": 6.979, "beta": 109.84}, "sites": [["Fr", "2a", 0, 0, 0], ["V", "2b", 0, 0.409, 0.5], ["O", "2b", 0, 0.1124, 0.5], ["Cl", "4c", 0.149, 0.5117, 0.3585], ["Cl", "4c", 0.1522, 0.5052, 0.8077]], "relaxed_in": "r²SCAN+U+rVV10 (U = 1 eV on V)", "starting_structure": "a guess, made by putting other elements into another crystal's structure, with its cell estimated from like compounds, by learned potentials and a fit to DFT's volumes"}, "ground_state": {"method": "r²SCAN+U+rVV10", "program": "dft", "energy_above_hull_meV_per_atom": 3, "magnetic_order": "none"}, "notes_on_the_results": {"notes": ["The valence band comes within 0.02 eV of its top at the zone-boundary point k = (1, 0, 0) too."], "on_the_method": {"known_error": "We have no test on bands as narrow as its electrons' and holes', whose masses depend strongly on the functional and the U, and whose real carriers often hop as small polarons."}}, "run_times": {"this_property": ["r²SCAN+U+rVV10 single point with band energies, 5 runs (7 atoms, 245 k-points): from 23 s (bands at 93 k-points) to 46 s (bands at 320 k-points) on 16 vCPUs (Intel Xeon), summing to 2.9 min.", "r²SCAN+U+rVV10 single point with band energies (7 atoms, 245 k-points, bands at 1 k-point): 39 s on 4 vCPUs (Intel Xeon).", "BoltzTraP2, band interpolation and Boltzmann transport (7 atoms, 3 bands, 438 irreducible k-points): 8 s on 4 vCPUs (AMD EPYC).", "Together these used 50 vCPU-minutes."]}}